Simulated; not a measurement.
{"formula": "ReGaSi", "space_group": "P4/nmm", "property": "Seebeck coefficient against doping and temperature", "of": {"carriers": "electrons"}, "method": {"name": "Boltzmann equation at a constant relaxation time, on HSE06's bands with spin–orbit coupling, as our own script fitted them to its levels and r²SCAN's", "program": "The DFT code and BoltzTraP2 26.3.1", "known_error": "In our tests on 16 doped crystals with gaps under 1 eV in r²SCAN, it missed 66 measured coefficients by 20 μV/K in the median, and nine in ten by under 70. Our checks add no k-points between the lines that a note describes, so a value can occasionally be off by several times what they show, above all where many bands cross near an edge, as in a supercell."}, "notes": ["In an intermetallic compound of a transition metal, HSE06 can make the gap far too wide.", "The undoped values hang on the gap, and the coefficient above all on the assumption that electrons and holes have the same relaxation time. At 300 K they hold only for a perfect crystal, since a real one's defects can outnumber so few carriers.", "Each mass is that of one parabolic band with as many electrons and the same conductivity or Seebeck coefficient. Those are of the electrons alone, and count the undoped crystal's own among them.", "The values without an axis are for grains of all orientations side by side.", "While one sign of carrier conducts, the coefficient depends on how the relaxation time changes with energy, and not on its length. The second set of values has scattering in proportion to the density of states, which in doped crystals missed measurements by more, nearly always falling short, and sometimes had the wrong sign.", "Doping only moves the Fermi level in the static crystal's bands, which is crude at 10²¹ per cm³. Phonon drag and polarons are left out, and whether the crystal can be so doped or so heated isn't calculated.", "The remaining notes are on the crystal's structure and ground state.", "In an intermetallic compound, boride, carbide or silicide of a transition metal, the gap in r²SCAN can be too wide as well as too narrow."], "structure": {"origin_choice": 2, "cell": {"a": 3.189, "c": 8.026}, "sites": [["Re", "2c", 0.25, 0.25, 0.2299], ["Ga", "2c", 0.25, 0.25, 0.5858], ["Si", "2c", 0.25, 0.25, 0.9151]], "relaxed_in": "r²SCAN", "starting_structure": "a calculated one from the Materials Cloud three-dimensional crystals database, as copied in the data set Massive Atomic Diversity"}, "values": {"net_doping_per_cm3": [1e+18, 1e+19, 1e+20, 1e+21], "seebeck_coefficient_microvolt_per_K": {"300 K": [-535, -338, -158, -53], "600 K": [-585, -437, -247, -95], "900 K": [-61, -419, -301, -130]}, "seebeck_coefficient_with_scattering_by_density_of_states_microvolt_per_K": {"300 K": [-484, -288, -114, -31], "600 K": [-434, -375, -187, -60], "900 K": [224, -237, -238, -88]}, "seebeck_coefficient_by_axis_microvolt_per_K": {"a": {"300 K": [-531, -335, -154, -44], "600 K": [-536, -427, -236, -83], "900 K": [131, -344, -286, -118]}, "c": {"300 K": [-539, -343, -163, -60], "600 K": [-645, -450, -259, -105], "900 K": [-612, -506, -316, -140]}}, "conductivity_over_relaxation_time_1e18_per_ohm_m_s": {"300 K": [0.055, 0.55, 5.4, 50], "600 K": [0.056, 0.53, 5.3, 48], "900 K": [0.28, 0.57, 5.0, 47]}, "conductivity_over_relaxation_time_by_axis_1e18_per_ohm_m_s": {"a": {"300 K": [0.047, 0.46, 4.5, 35], "600 K": [0.046, 0.43, 4.2, 34], "900 K": [0.31, 0.46, 3.8, 32]}, "c": {"300 K": [0.072, 0.72, 7.3, 78], "600 K": [0.076, 0.74, 7.4, 77], "900 K": [0.22, 0.79, 7.5, 76]}}, "undoped_seebeck_coefficient_microvolt_per_K": {"300 K": 284, "600 K": 91, "900 K": 40}, "undoped_seebeck_coefficient_with_scattering_by_density_of_states_microvolt_per_K": {"300 K": 797, "600 K": 398, "900 K": 276}, "undoped_seebeck_coefficient_by_axis_microvolt_per_K": {"a": {"300 K": 588, "600 K": 296, "900 K": 214}, "c": {"300 K": -1273, "600 K": -796, "900 K": -628}}, "undoped_conductivity_over_relaxation_time_1e18_per_ohm_m_s": {"300 K": 1.7e-05, "600 K": 0.02, "900 K": 0.28}, "undoped_conductivity_over_relaxation_time_by_axis_1e18_per_ohm_m_s": {"a": {"300 K": 2.1e-05, "600 K": 0.025, "900 K": 0.34}, "c": {"300 K": 8.1e-06, "600 K": 0.012, "900 K": 0.18}}, "undoped_carriers_of_each_sign_per_cm3": {"300 K": 110000000000000.0, "600 K": 1.5e+17, "900 K": 2.3e+18}, "fermi_level_above_the_conduction_band_bottom_eV": {"300 K": [-0.09, -0.03, 0.05, 0.23], "600 K": [-0.25, -0.13, 0.0, 0.22], "900 K": [-0.34, -0.24, -0.06, 0.2]}, "conductivity_mass_in_electron_masses": {"300 K": [0.51, 0.51, 0.52, 0.57], "600 K": [0.53, 0.53, 0.54, 0.58], "900 K": [0.56, 0.56, 0.56, 0.6]}, "seebeck_mass_in_electron_masses": {"300 K": [1.4, 1.4, 1.4, 1.8], "600 K": [1.5, 1.5, 1.5, 1.7], "900 K": [1.6, 1.6, 1.6, 1.7]}, "highest_power_factor_over_relaxation_time_1e10_W_per_m_K2_s": {"300 K": 15, "600 K": 46, "900 K": 79}, "doping_at_that_power_factor_per_cm3": {"300 K": 7e+20, "600 K": 6e+20, "900 K": 8e+20}, "seebeck_coefficient_at_that_power_factor_microvolt_per_K": {"300 K": -65, "600 K": -123, "900 K": -142}, "with_a_coefficient_of_at_least_100_microvolt_per_K": {"highest_power_factor_over_relaxation_time_1e10_W_per_m_K2_s": {"300 K": 14}, "doping_at_that_power_factor_per_cm3": {"300 K": 3e+20}, "seebeck_coefficient_at_that_power_factor_microvolt_per_K": {"300 K": -101}}, "gap_of_these_bands_eV": 0.63}, "ground_state": {"method": "r²SCAN", "program": "dft", "energy_above_hull_meV_per_atom": 0, "magnetic_order": "none"}, "notes_on_the_results": {"notes": ["The bands are r²SCAN's, corrected by a fit to HSE06's own levels at 63 k-points. Near the edges the fit misses a point that is left out of it by about 4 meV, on average.", "The bands have a gap of 0.63 eV, against a gap of 0.27 eV in r²SCAN with spin–orbit coupling.", "Within 0.3 eV of their bottom, the conduction bands have minima at a point near k = (0.2, 0, 0) (4 valleys) and at Γ (one valley, 0.26 eV higher). Here k is in the reciprocal axes of the conventional cell. Valleys with a barrier of under 15 meV between them count as one. Where two bands cross, the interpolation can make the crossing look like a valley.", "The sums count the calculated bands' states within 1.2 eV of the band edges, with BoltzTraP2's limit on the Fermi function's argument (fd._FD_XMAX) set to 60. For the second set, our script finds the mean squared velocity at each energy in bins of 0.005 meV, on up to eight randomly shifted k-meshes.", "BoltzTraP2 interpolated the bands from 885 k-points that symmetry leaves distinct, and misses further points near the edges by about 1 meV. The crystal's lattice planes lie up to 8.0 Å apart, so each k-point near a band edge was put on a line of 12 across the zone, at right angles to those planes. As a check, the sums were repeated with lines of half as many, and with a Fourier series that is smoother from one line to the next, each time with other random shifts. That changes the given tables of Seebeck coefficients and conductivities by 2% or less, with a coefficient's size taken as at least 86 μV/K and at most 500.", "The undoped crystal's own electrons and holes change the coefficient by 10 μV/K or more up to 10¹⁸ per cm³ at 600 K and up to 10¹⁹ at 900 K, and the second set's often at heavier doping and lower temperature too. Those values hang on the gap, and on giving electrons and holes the same relaxation time.", "The highest power factor is sought among the dopings of 10¹⁷ to 10²¹ per cm³ that give the coefficient the carriers' own sign, and leave the Fermi level within 0.5 eV of the gap. At 300 K its coefficient is under 100 μV/K in size, so the carriers' own conduction of heat would leave a poor thermoelectric."]}, "run_times": {"this_property": ["r²SCAN+SOC single point with band energies, 4 runs (6 atoms, 256 k-points): from 6 s (bands at 56 k-points) to 21 s (bands at 122 k-points) on 16 vCPUs, summing to 52 s.", "r²SCAN+SOC single point with band energies, 3 runs (6 atoms, 256 k-points): from 16 s (bands at 16 k-points) to 19 s (bands at 8 k-points) on 4 vCPUs (Intel Xeon), summing to 54 s.", "Gaussian-process model of a hybrid's correction to the bands, 3 runs: 1 to 2 s each on 4 vCPUs (AMD EPYC), summing to 5 s.", "HSE06+SOC single point with band energies, 2 runs (6 atoms, 72 k-points, light settings): 68 s (bands at 27 k-points) and 70 s (bands at 20 k-points) on 16 vCPUs (Intel Xeon).", "r²SCAN+SOC single point with band energies, 3 runs (6 atoms, 256 k-points): from 22 s (bands at 184 k-points) to 24 s (bands at 185 k-points) on 16 vCPUs (Intel Xeon), summing to 69 s.", "BoltzTraP2, band interpolation and Boltzmann transport, 3 runs (6 atoms, 5 bands): from 21 s to 44 s (both of those: 885 irreducible k-points) on 4 vCPUs (AMD EPYC), summing to 1.8 min.", "BoltzTraP2, band interpolation and search for valleys (6 atoms, 5 bands, 338 irreducible k-points): 18 s on 4 vCPUs (AMD EPYC).", "Together these used 81 vCPU-minutes."]}}